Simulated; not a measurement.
{"formula": "Y2MgTe4", "space_group": "C2/m", "property": "Seebeck coefficient against doping and temperature", "of": {"carriers": "electrons"}, "method": {"name": "Boltzmann equation at a constant relaxation time, on HSE06's bands with spin–orbit coupling, as our own script fitted them to its levels and r²SCAN's", "program": "The DFT code and BoltzTraP2 26.3.1", "known_error": "In our tests on 16 doped crystals with gaps under 1 eV in r²SCAN, it missed 66 measured coefficients by 20 μV/K in the median, and nine in ten by under 70."}, "notes": ["Each mass is that of one parabolic band with as many electrons and the same conductivity or Seebeck coefficient.", "The values without an axis are for grains of all orientations side by side. In so low a symmetry the axes are the conductivity's principal ones, which are found anew at each doping and temperature.", "While one sign of carrier conducts, the coefficient depends on how the relaxation time changes with energy, and not on its length. The second set of values has scattering in proportion to the density of states, which in doped crystals missed measurements by more, nearly always falling short, and sometimes had the wrong sign.", "The highest power factor is sought among the dopings of 10¹⁷ to 10²¹ per cm³ that give the coefficient the carriers' own sign, and leave the Fermi level within 0.5 eV of the gap.", "Doping only moves the Fermi level in the static crystal's bands, which is crude at 10²¹ per cm³. Phonon drag and polarons are left out, and whether the crystal can be so doped or so heated isn't calculated.", "The remaining notes are on the crystal's structure and ground state.", "The gap in r²SCAN+rVV10 is typically 20 to 30% too narrow, by our tests.", "With spin–orbit coupling a gap in r²SCAN+rVV10 is usually too narrow, so it needn't be nearer the real one than the gap without."], "structure": {"cell": {"a": 15.713, "b": 4.3, "c": 7.508, "beta": 118.04}, "sites": [["Y", "4i", 0.2622, 0, 0.2751], ["Mg", "2a", 0, 0, 0], ["Te", "4i", 0.1145, 0, 0.4374], ["Te", "4i", 0.3733, 0, 0.0292]], "relaxed_in": "r²SCAN+rVV10", "starting_structure": "a calculated one from the Alexandria database"}, "values": {"net_doping_per_cm3": [1e+18, 1e+19, 1e+20, 1e+21], "seebeck_coefficient_microvolt_per_K": {"300 K": [-540, -347, -182, -53], "600 K": [-657, -460, -268, -100], "900 K": [-706, -512, -316, -133]}, "seebeck_coefficient_with_scattering_by_density_of_states_microvolt_per_K": {"300 K": [-432, -239, -88, -39], "600 K": [-565, -368, -189, -74], "900 K": [-629, -444, -255, -105]}, "seebeck_coefficient_by_axis_microvolt_per_K": {"best conducting": {"300 K": [-503, -309, -214, -54], "600 K": [-680, -482, -285, -99], "900 K": [-717, -520, -322, -130]}, "second": {"300 K": [-588, -394, -147, -57], "600 K": [-632, -435, -248, -110], "900 K": [-701, -507, -314, -149]}, "third": {"300 K": [-507, -313, -148, -14], "600 K": [-607, -409, -217, -40], "900 K": [-631, -451, -255, -64]}}, "conductivity_over_relaxation_time_1e18_per_ohm_m_s": {"300 K": [0.057, 0.57, 5.4, 43], "600 K": [0.05, 0.49, 4.8, 42], "900 K": [0.045, 0.45, 4.4, 40]}, "conductivity_over_relaxation_time_by_axis_1e18_per_ohm_m_s": {"best conducting": {"300 K": [0.079, 0.77, 8.5, 88], "600 K": [0.085, 0.85, 8.6, 82], "900 K": [0.083, 0.82, 8.2, 77]}, "second": {"300 K": [0.073, 0.74, 6.2, 36], "600 K": [0.052, 0.52, 4.8, 37], "900 K": [0.044, 0.44, 4.3, 38]}, "third": {"300 K": [0.019, 0.19, 1.5, 6.4], "600 K": [0.012, 0.12, 1.1, 5.5], "900 K": [0.0083, 0.082, 0.77, 4.6]}}, "undoped_seebeck_coefficient_microvolt_per_K": {"600 K": -59, "900 K": -36}, "undoped_seebeck_coefficient_with_scattering_by_density_of_states_microvolt_per_K": {"600 K": 668, "900 K": 439}, "undoped_seebeck_coefficient_by_axis_microvolt_per_K": {"best conducting": {"600 K": -470, "900 K": -325}, "second": {"600 K": -53, "900 K": -11}, "third": {"600 K": 746, "900 K": 595}}, "undoped_conductivity_over_relaxation_time_1e18_per_ohm_m_s": {"600 K": 3.3e-05, "900 K": 0.0039}, "undoped_conductivity_over_relaxation_time_by_axis_1e18_per_ohm_m_s": {"best conducting": {"600 K": 4.3e-05, "900 K": 0.0054}, "second": {"600 K": 3.5e-05, "900 K": 0.0039}, "third": {"600 K": 2.2e-05, "900 K": 0.0023}}, "undoped_carriers_of_each_sign_per_cm3": {"600 K": 330000000000000.0, "900 K": 4.3e+16}, "fermi_level_above_the_conduction_band_bottom_eV": {"300 K": [-0.09, -0.02, 0.05, 0.2], "600 K": [-0.25, -0.13, 0.0, 0.19], "900 K": [-0.43, -0.26, -0.07, 0.17]}, "conductivity_mass_in_electron_masses": {"300 K": [0.49, 0.5, 0.52, 0.65], "600 K": [0.57, 0.57, 0.58, 0.68], "900 K": [0.63, 0.63, 0.64, 0.71]}, "seebeck_mass_in_electron_masses": {"300 K": [1.4, 1.5, 1.8, 1.8], "600 K": [1.8, 1.8, 1.8, 1.8], "900 K": [1.8, 1.8, 1.8, 1.7]}, "highest_power_factor_over_relaxation_time_1e10_W_per_m_K2_s": {"300 K": 21, "600 K": 48, "900 K": 73}, "doping_at_that_power_factor_per_cm3": {"300 K": 3e+20, "600 K": 4e+20, "900 K": 7e+20}, "seebeck_coefficient_at_that_power_factor_microvolt_per_K": {"300 K": -125, "600 K": -154, "900 K": -164}, "gap_of_these_bands_eV": 1.25}, "ground_state": {"method": "r²SCAN+rVV10", "program": "dft", "energy_above_hull_meV_per_atom": 14, "magnetic_order": "none"}, "notes_on_the_results": {"notes": ["The bands are r²SCAN's, corrected by a fit to HSE06's own levels at 50 k-points. Near the edges the fit misses a point that is left out of it by about 4 meV, on average.", "The bands have a gap of 1.25 eV, against a gap of 1.00 eV in r²SCAN with spin–orbit coupling.", "Within 0.3 eV of their bottom, the conduction bands have minima at a point near k = (1, 0.48, −0.5) (2 valleys), at the zone-boundary point k = (1, 0, 0) (one valley, 0.05 eV higher) and at the zone-boundary point k = (0.5, 0.5, −0.5) (2 valleys, 0.18 eV higher). Here k is in the reciprocal axes of the conventional cell. Valleys with a barrier of under 15 meV between them count as one. Where two bands cross, the interpolation can make the crossing look like a valley.", "The sums count the calculated bands' states within 1.2 eV of the band edges, with BoltzTraP2's limit on the Fermi function's argument (fd._FD_XMAX) set to 60. For the second set, our script finds the mean squared velocity at each energy in bins of 0.005 meV, on up to eight randomly shifted k-meshes.", "BoltzTraP2 interpolated the bands from 503 k-points that symmetry leaves distinct, and misses further points near the edges by about 1 meV. As a check, the sums were repeated with those further points in the interpolation, with other random shifts. That changes the given tables of Seebeck coefficients and conductivities by 2% or less, with a coefficient's size taken as at least 86 μV/K and at most 500.", "At 900 K and light doping, the undoped crystal's own electrons and holes shrink the second set's values. Those values then hang on the gap.", "The undoped values hang on the gap, and the coefficient above all on the assumption that electrons and holes have the same relaxation time. At 600 and 900 K the two sets disagree even in its sign, so the bands alone don't settle it. At 600 and 900 K they hold only for a perfect crystal, since a real one's defects can outnumber so few carriers. At 300 K so few carriers cross the gap that they aren't given."]}, "run_times": {"this_property": ["r²SCAN single point, 2 runs (7 atoms): 7 s (48 k-points) and 13 s (200 k-points) on 4 vCPUs (AMD EPYC).", "r²SCAN single point with band energies, 2 runs (7 atoms, 48 k-points): 8 s (bands at 13 k-points) and 18 s (bands at 91 k-points) on 4 vCPUs (AMD EPYC).", "r²SCAN+SOC single point with band energies, 8 runs (7 atoms, 48 k-points): from 8 s (bands at 9 k-points) to 35 s (bands at 130 k-points) on 16 vCPUs (Intel Xeon), summing to 2.8 min.", "Gaussian-process model of a hybrid's correction to the bands, 3 runs: 1 to 3 s each on 4 vCPUs (Intel Xeon), summing to 7 s.", "HSE06+SOC single point with band energies, 2 runs (7 atoms, 16 k-points, light settings): 84 s (bands at 24 k-points) and 94 s (bands at 19 k-points) on 16 vCPUs (Intel Xeon).", "BoltzTraP2, band interpolation and Boltzmann transport, 2 runs (7 atoms, 6 bands): 13 s (503 irreducible k-points) and 13 s (539 irreducible k-points) on 4 vCPUs (Intel Xeon).", "BoltzTraP2, band interpolation and search for valleys (7 atoms, 6 bands, 503 irreducible k-points): 6 s on 4 vCPUs (Intel Xeon).", "Together these used 98 vCPU-minutes."]}}